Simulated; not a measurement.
{"formula": "Tl2AgCrCl6", "space_group": "C2/m", "property": "band gap", "method": {"name": "HSE06, without phonons or spin–orbit coupling, but for the values that name the coupling", "program": "dft", "known_error": "In our tests on 44 magnetic insulators of 3d metals, HSE06 missed the measured gap, mostly an edge of absorption, by 0.7 eV on average, and was usually too wide."}, "notes": ["Whether the gap is direct is judged in the zone of the magnetic cell, which is twice as large as the crystal's primitive cell and folds its bands.", "Excitations within a partly filled d shell can absorb light far below this gap.", "That is with the moments along c, and is only an estimate, since a magnet's band edges may be other states in the two methods.", "The remaining notes are on the crystal's structure and ground state.", "r²SCAN+U+rVV10 can choose the wrong magnetic order, or give one to a crystal that really has none."], "structure": {"cell": {"a": 12.111, "b": 6.96, "c": 7.17, "beta": 125.73}, "sites": [["Tl", "4i", 0.25, 0, 0.7472], ["Ag", "2a", 0, 0, 0], ["Cr", "2d", 0, 0.5, 0.5], ["Cl", "4i", 0.2642, 0, 0.2083], ["Cl", "8j", 0.0302, 0.2614, 0.2996]], "relaxed_in": "r²SCAN+U+rVV10 (U = 1 eV on Cr)", "starting_structure": "a calculated one from the Open Quantum Materials Database"}, "values": {"band_gap_eV": 2.97, "gap_type": "indirect, but nearly direct", "least_direct_gap_eV": 2.99, "band_gap_with_spin_orbit_eV": 2.95, "sizes_of_the_largest_moments_within_atomic_spheres_μB": {"Cr": 2.78}}, "ground_state": {"method": "r²SCAN+U+rVV10", "program": "dft", "energy_above_hull_meV_per_atom": 4, "band_gap_eV": 1.96, "band_gap_with_spin_orbit_eV": 1.94, "magnetic_order": "antiferromagnetic"}, "notes_on_the_results": {"notes": ["The gap with spin–orbit coupling is HSE06's, less the 0.02 eV that the coupling takes from the gap in r²SCAN+U+rVV10 on this structure."]}, "run_times": {"this_property": ["HSE06 single point with band energies (20 atoms, 18 k-points, bands at 6 k-points, spin-polarised): 49 s on 16 vCPUs (Intel Xeon)."]}}